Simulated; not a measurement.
{"formula": "Ti6In2P", "space_group": "P-62m", "property": "orbital make-up of the electronic states", "method": {"name": "r²SCAN, with Löwdin's projections of the states", "program": "our DFT code", "known_error": "In our tests on 61 crystals, our DFT code and VASP agreed within 0.05 eV on a centre and 1 point on a share nine times in ten, but another choice of orbitals often changes a share by 10 to 60% of itself, and typically moves a centre by 0.1 eV, or by 0.3 for an early metal's d and 0.7 for a metal's p."}, "notes": ["Our DFT code projects the states on free atoms' orbitals, made orthogonal by Löwdin's method, and our own script averages over energy, so counts and shares are approximate.", "A shell's centre is the mean energy of the middle 80% of its filled states, over all its element's atoms, and its marks are the means around their 10% and 90% points. Its count includes its share of the bonds, so a formally empty shell has one too.", "Energies are from the Fermi level, and states are counted down to −17 eV. A shell may have gaps between its marks, so its centre is a mean and needn't be a level. Weight in a distant band can pull a mark far out, and the centre too.", "Densities of states are of both spins, and are converged to about 5%, except beside narrow peaks and in dips. Those at the Fermi level are averaged over about 0.1 eV, so beside a steep edge they take in its tail.", "The rest of the states lies in shells that aren't named, such as most elements' outer s, or in no orbital, as between the atoms. Most metals' empty p shells aren't projected on, so their neighbours' counts and shares take in part of that weight.", "These states are calculated without spin–orbit coupling, which would split In 5p."], "caution": "The crystal's structure or ground state is in some doubt; see the notes after the results.", "structure": {"cell": {"a": 7.406, "c": 3.342}, "sites": [["Ti", "3f", 0.2445, 0, 0], ["Ti", "3g", 0.6384, 0, 0.5], ["In", "2c", "1/3", "2/3", 0], ["P", "1b", 0, 0, 0.5]], "relaxed_in": "r²SCAN", "starting_structure": "a calculated one from the Alexandria database"}, "values": {"filled_shells": {"Ti 3d": {"electrons_per_atom": 2.9, "centre_eV": -1.27, "lower_mark_eV": -4.2, "upper_mark_eV": -0.3}, "In 5s": {"electrons_per_atom": 1.2, "centre_eV": -5.98, "lower_mark_eV": -7.6, "upper_mark_eV": -3.0}, "In 5p": {"electrons_per_atom": 2.7, "centre_eV": -2.22, "lower_mark_eV": -5.1, "upper_mark_eV": -0.8}, "P 3p": {"electrons_per_atom": 3.8, "centre_eV": -4.45, "lower_mark_eV": -5.5, "upper_mark_eV": -2.5}}, "states_at_the_fermi_level_per_eV_per_atom": 0.6, "mean_states_per_eV_per_atom_in_ranges_from_the_fermi_level": {"−1.5 to 0 eV": 1.11, "−0.3 to 0 eV": 0.59, "0 to 0.3 eV": 0.72, "0 to 1.5 eV": 0.83}, "shares_at_the_fermi_level_percent": {"Ti 3d": 88, "In 5p": 5, "P 3p": 1, "the rest": 6}, "states_at_the_fermi_level_per_eV_per_atom_of_its_element": {"Ti 3d": 0.8, "In 5s": 0.01, "In 5p": 0.14, "P 3p": 0.032}}, "ground_state": {"method": "r²SCAN", "program": "our DFT code", "energy_above_hull_meV_per_atom": 21, "magnetic_order": "antiferromagnetic"}, "notes_on_the_results": {"notes": ["Within 1.5 eV of the Fermi level the density of states, per eV and atom and averaged over about 0.1 eV, is highest (1.79) at −0.75 eV. It stays above half of that from −1.33 to −0.28 eV. Within 1.5 eV of the Fermi level it is lowest (0.58) at −0.15 eV.", "The remaining notes are on the crystal's structure and ground state.", "Only some starts reach its moments, and DFT often gives such a metal moments that the real one lacks, so this one's may not be real."]}, "run_times": {"this_property": ["Our DFT code, r²SCAN single point with density of states (18 atoms, 6×6×6 k-mesh, 10×10×10 k-mesh for the density of states, spin-polarised): 95 s on 16 vCPUs (AMD EPYC)."]}}